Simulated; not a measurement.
{"formula": "CaVSi2O6", "space_group": "C2/c", "property": "relaxed structure and formation energy", "method": {"name": "r²SCAN+U (U = 1 eV on V)", "program": "dft", "known_error": "On oxides and halides with a U in our tests, it missed measured formation enthalpies by 0.03 eV per atom and volumes by 1% on average. Its competing phases and elements may have used any of our builds. Put on one zero, their energies agreed within 0.13 meV per atom in nine of ten, but about one magnetic run in fifty ended in another state."}, "notes": ["A learned potential took the relaxation's first steps, and DFT finished it. No distortion of lower symmetry was looked for, except any that an order of spins or orbitals brings, so the crystal may be unstable against one.", "The hull is built from a list of measured and predicted phases of these elements, in the same method. Most of those were relaxed by a learned potential and then loosely by DFT, which in a few left the potential's cell as it was.", "The energies of the metals with a U, and of O₂, F₂ and Cl₂, each have a shift that is fitted to measured formation enthalpies.", "A label such as O1 counts that element's sites, in the structure's order.", "The formation energy is relative to fcc Ca, V's fitted energy, diamond Si and O₂'s fitted energy.", "Our list of phases has no other structure of this formula, so none was compared.", "The relaxed crystal is itself among the listed phases, one from the Materials Project.", "In our tests on oxides, the gap in r²SCAN with a U missed measured ones by 0.5 eV on average, and was about as often too wide as too narrow.", "r²SCAN+U can choose the wrong magnetic order, or give one to a crystal that really has none."], "structure": {"cell": {"a": 9.926, "b": 9.01, "c": 5.236, "beta": 104.89}, "sites": [["Ca", "4e", 0, 0.2005, 0.25], ["V", "4e", 0, 0.5881, 0.25], ["Si", "8f", 0.2109, 0.0933, 0.7666], ["O", "8f", 0.1218, 0.4082, 0.1519], ["O", "8f", 0.1364, 0.2472, 0.6746], ["O", "8f", 0.1496, 0.02, 0.0068]], "relaxed_in": "r²SCAN+U (U = 1 eV on V)", "before_relaxation": {"source": "a calculated one from the Materials Project", "space_group": "C2/c", "cell": {"a": 10.052, "b": 9.159, "c": 5.31, "beta": 105.14}, "sites": [["Ca", "4e", 0, 0.2023, 0.25], ["V", "4e", 0, 0.5897, 0.25], ["Si", "8f", 0.2108, 0.0926, 0.7642], ["O", "8f", 0.1219, 0.4081, 0.1534], ["O", "8f", 0.1353, 0.2451, 0.6737], ["O", "8f", 0.1504, 0.0185, 0.0028]]}}, "values": {"formation_energy_eV_per_atom": -3.074, "energy_above_hull_meV_per_atom": 0, "band_gap_eV": 2.5, "gap_is_direct": false, "least_direct_gap_eV": 2.52, "density_g_per_cm3": 3.57, "volume_Å3_per_atom": 11.31, "magnetic_order": "antiferromagnetic", "kind_of_order_is_decided_in_this_method": true, "net_moment_μB_per_formula_unit": 0.0, "dimensions_of_bonding": 3, "is_polar": false, "nearest_neighbours_Å": {"Si–O": 1.59, "V–O": 2.11, "Ca–O": 2.32}, "neighbours": {"Ca": "8 O at 2.32 to 2.73 Å", "V": "6 O (2 at 2.11, 2 at 2.14 and 2 at 2.16 Å) [VO₆ octahedron, angles 83 to 93°]", "Si": "4 O at 1.59 to 1.68 Å [SiO₄ tetrahedron, angles 104 to 117°]", "O1": "1 Si at 1.61 Å, 2 V at 2.14 and 2.16 Å and 1 Ca at 2.35 Å", "O2": "1 Si at 1.59 Å, 1 V at 2.11 Å and 1 Ca at 2.32 Å", "O3": "2 Si at 1.67 and 1.68 Å (136° apart) and 2 Ca at 2.63 and 2.73 Å"}, "shortest_distances_of_other_pairs_Å": {"V–V": 3.06, "Si–Si": 3.11, "Ca–Si": 3.12, "Ca–V": 3.24, "V–Si": 3.3}, "lowest_mixture_of_other_formulas": [{"formula": "CaSiO3", "space_group": "P-1", "share_of_atoms": 0.5, "formation_energy_eV_per_atom": -3.365, "structure_is_from": "the Materials Project"}, {"formula": "V2SiO4", "space_group": "Fd-3m", "share_of_atoms": 0.35, "formation_energy_eV_per_atom": -2.609, "structure_is_from": "the Materials Project"}, {"formula": "SiO2", "space_group": "P3_221", "share_of_atoms": 0.15, "formation_energy_eV_per_atom": -3.12, "structure_is_from": "the Materials Project"}], "energy_above_that_mixture_meV_per_atom": -10}, "notes_on_the_results": {"notes": ["Through its 8 O, Ca shares edges with 2 Ca, 3 V and 4 Si, and corners with 4 Si. Through its 6 O, V shares edges with 3 Ca and 2 V, and corners with 6 Si. Through its 4 O, Si shares edges with 2 Ca, and corners with 2 Ca, 3 V and 2 Si (Si–O–Si 136°).", "Occupations of the d shells' natural orbitals, out of 1 for each spin, with U = 1 eV on V: V, majority 0.99, 0.98 × 2, 0.14 × 2 and minority 0.12 × 2, 0.05, 0.04 × 2.", "The band gap is indirect, from the zone-boundary point k = (0, 0, 0.5) to Γ. The least direct gap lies at Γ. Here k is in the reciprocal axes of the conventional cell."]}, "run_times": {"relaxation_and_ground_state": ["r²SCAN+U single point, 5 runs (20 atoms): from 12 s (48 k-points, light settings) to 24 s (48 k-points, spin-polarised, light settings) on 4 vCPUs (AMD EPYC), summing to 84 s.", "r²SCAN+U single point, 12 runs (spin-polarised): from 4 s (20 atoms, 60 k-points, light settings) to 23 s (20 atoms, 180 k-points) on 16 vCPUs, summing to 2.2 min.", "r²SCAN+U relaxation, 2 runs (20 atoms, 48 k-points, spin-polarised, 6 steps): 12 to 21 s each on 16 vCPUs (AMD EPYC).", "r²SCAN+U single point with band energies, 2 runs (20 atoms, 180 k-points, spin-polarised): 27 s (bands at 20 k-points) and 45 s (bands at 97 k-points) on 16 vCPUs (AMD EPYC).", "Together these used 69 vCPU-minutes."]}}